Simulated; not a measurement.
{"formula": "Sc4Rh2PtAu", "space_group": "R-3m", "property": "optical response and colour of a metal", "method": {"name": "r²SCAN", "program": "dft", "known_error": "In our tests on 21 metals, its reflectance near 633 nm missed the measured one by 4 percentage points in the median, but by 19 to 28 in copper, TiN and AuAl₂, and in an earlier test by 38 in VN."}, "notes": ["The spectrum is that of independent particles, without local fields or spin–orbit coupling. The free electrons' damping isn't calculated, but taken as 0.1 eV. The transitions between bands are smeared by 0.1 eV, and their lifetimes, which would smooth peaks and dips, are left out.", "A reflectance is a flat surface's at normal incidence, and the colour is that of its mirror reflection in daylight. They and ε are means over polarisations. The film is free-standing and has that mean ε, and the sunlight is AM1.5G. The sphere is far smaller than the wavelength, and a value for a range is a mean over photon energy. The dip is the lowest clear local minimum from 390 to 750 nm, and its place is only rough.", "The lowest plasmon is taken as the first energy at which ε₁ rises through zero with an ε₂ under 2, or under 5 if that zero is sharp. The strongest peak of energy loss can lie far higher. Over 8 eV ε₁ often grazes zero, so the plasmon can be many eV wide, and another zero could have counted. Its energy hasn't been tested against measurement."], "structure": {"cell": {"a": 4.629, "c": 22.739}, "sites": [["Sc", "6c", 0, 0, 0.1228], ["Sc", "6c", 0, 0, 0.3733], ["Rh", "6c", 0, 0, 0.2509], ["Pt", "3a", 0, 0, 0], ["Au", "3b", 0, 0, 0.5]], "relaxed_in": "r²SCAN", "starting_structure": "a calculated one from the Alexandria database"}, "values": {"unscreened_plasma_energy_of_free_electrons_eV": 6.18, "polarisation_of_plasmon_and_onset": "none, as they are those of the mean ε", "lowest_plasmon_eV": 12.06, "interband_onset_eV": null, "reflectance_percent": {"450 nm": 28, "550 nm": 45, "633 nm": 60, "650 nm": 61}, "permittivity_at_633_nm": {"ε1": -6.2, "ε2": 7.9}, "dip_in_reflectance": {"wavelength_nm": 480, "reflectance_percent": 25}, "interband_ε2": {"0.5 eV": 48, "0.75 eV": 29, "1 eV": 11, "1.25 eV": 6.1, "1.5 eV": 6.9, "2 eV": 7.1, "3 eV": 6.2, "5 eV": 11}, "plasmonic_quality_−ε1/ε2_at_633_nm": 0.78, "colour_CIELAB": {"L*": 73, "a*": 12, "b*": 23, "C*": 26}, "sunlight_absorbed_by_an_opaque_piece_percent": 36, "daylight_through_a_10_nm_film_percent": 56, "width_of_hyperbolic_range_eV": 0.0, "absorption_of_a_small_sphere_in_water_um2_per_um3": {"400 to 700 nm": 27, "700 to 1350 nm": 6.4}, "mean_interband_ε2_from_800_to_2500_nm": 17}, "ground_state": {"method": "r²SCAN", "program": "dft", "energy_above_hull_meV_per_atom": 44, "magnetic_order": "none"}, "notes_on_the_results": {"notes": ["The mean ε₁ first rises through zero at 2.40 eV, but with an ε₂ of 4.6 that is too damped to count as a plasmon. With such a loss a zero counts only if its width is under a fifth of its energy, and this one's width is 0.61 eV. The lowest zero that is sharp, or has little loss, is the plasmon at 12.06 eV.", "Up to 8 eV, the mean ε₂ of the transitions between bands has local peaks of 9.5 at 1.7 eV and 16 at 4.6 eV. It is already over 1 at 0.3 eV, the lowest energy that is looked at, so no onset is given. A clear window, in which it stays under 1 just above the plasmon, is looked for only where the plasmon lies under 5 eV.", "Between 0.5 and 5 eV, a small sphere of it in water absorbs with its most prominent peak at 2.25 eV, where its cross-section for each volume is 46 μm² per μm³ and ε is −2.5 + 4.9i. The sphere's plasmon needs ε₁ near −3.5 and a small ε₂."]}, "run_times": {"this_property": ["r²SCAN single point with independent-particle optics (8 atoms, 500 k-points, 136 bands, k·p interpolation between the k-points): 1.8 min on 4 vCPUs (AMD EPYC)."]}}